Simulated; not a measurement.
{"formula": "Ba8ZnSn2", "space_group": "C2/m", "property": "Mössbauer parameters", "of": {"nucleus": "119Sn"}, "method": {"name": "r²SCAN", "program": "dft", "known_error": "In our tests its isomer shifts missed 27 measured ones by 0.12 mm/s on average, and its splittings were typically a quarter off, and too large for tin(II)."}, "notes": ["The parameters are for atoms at rest. Velocities are for the γ ray of 23.87 keV. The splitting has the sign of eQVzz, for the excited level's tabulated quadrupole moment Q of −132 mb (Stone, IAEA, INDC(NDS)-0833, 2021).", "The hyperfine field rests on the calculated magnetic order, leaves out its orbital and dipolar parts, and isn't given as a value. At Sb in Pd₂MnSb it was 15% too large (Phys. Rev. C 13, OSTI 7362589).", "The isomer shift is against CaSnO₃ or SnO₂, from the density at the nucleus by a straight line that is fitted to the measured shifts of 27 sites. How well it ranks similar crystals hasn't been tested.", "Spin–orbit coupling is left out, which can move the gradients at and beside Sn. In our tests it moved some heavy elements' by next to nothing, and Bi's in Bi₂Se₃ by over half.", "The gradients are those of the magnetic state, whose order, uneven filling of the orbitals or slight distortion can give a site a gradient or an asymmetry that the structure's symmetry forbids.", "Where the asymmetry is near 1, the signs and Vzz's axis say little.", "The remaining notes are on the crystal's structure and ground state.", "r²SCAN can give a metal moments that are too large, or that the real one lacks, and can choose the wrong order."], "values": {"sites": {"Sn": {"isomer_shift_mm_per_s": 1.94, "quadrupole_splitting_mm_per_s": 0.4, "Vzz_1e21_V_per_m2": -4.39, "asymmetry": 0.81, "Vzz_axis": "along b", "contact_hyperfine_field_T": null}}}, "structure": {"cell": {"a": 21.744, "b": 5.883, "c": 8.126, "beta": 103.39}, "sites": [["Ba", "4i", 0.0918, 0, 0.4415], ["Ba", "4i", 0.1589, 0, 0.9581], ["Ba", "4i", 0.2898, 0, 0.6934], ["Ba", "4i", 0.4684, 0, 0.2041], ["Zn", "2a", 0, 0, 0], ["Sn", "4i", 0.3076, 0, 0.2753]], "relaxed_in": "r²SCAN", "starting_structure": "a calculated one from the Alexandria database"}, "ground_state": {"method": "r²SCAN", "program": "dft", "energy_above_hull_meV_per_atom": 42, "magnetic_order": "antiferromagnetic"}, "notes_on_the_results": {"notes": ["At Sn the calculation gives a contact hyperfine field of size 0.5 T.", "By Löwdin's projections, Sn's valence shell holds 1.41 s and 3.21 p electrons, of which the p orbital along the axis of Vzz holds 1.09 electrons, and the two across it 1.06 each on average. These counts move charge from anions to cations, so they compare only between sites with like neighbours, and to about 0.03 electron. In our tests an imbalance of under 0.2 electron followed the gradient poorly. In a few test crystals an s electron was worth about +3.6 mm/s of shift, and a p electron −0.4."]}, "run_times": {"this_property": ["r²SCAN single point with electric field gradients, 2 runs (22 atoms, spin-polarised): 7.5 min (100 k-points) and 11 min (192 k-points) on 16 vCPUs (AMD EPYC).", "r²SCAN single point, 2 runs (22 atoms, 100 k-points, spin-polarised): 4.6 to 12 min each on 16 vCPUs (AMD EPYC).", "Together these used 9.3 vCPU-hours."]}}